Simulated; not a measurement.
{"film": "amorphous In–Ga–Zn oxide (In:Ga:Zn = 2:1:2)", "defect": "an oxygen vacancy", "method": "Plane-wave PAW DFT in VASP 6.6.1, with the potentials In_d, Ga_d_GW, Zn, O and H, at 450 eV, in a periodic amorphous cell of about 72 metal atoms, made self-consistent at the one k-point (¼, ¼, ¼). Each run begins with a rough one in PBEsol, which in a charged cell gives a BRMIX warning, as it starts from neutral atoms. Every run is a single point at a structure that r²SCAN relaxed in our DFT code, in a cell that a learned potential had quenched. A defect's structure is a minimum from a search about one site. It needn't be the lowest there, nor its charge the stable one. The cell has one defect for about 100 O, and a uniform background cancels any charge. Its O are matched to the perfect film's by the least movement, which also names any vacant site, and a distance from the defect is from the nearest of that site and its H. r²SCAN and LAK are meta-GGAs, and HSE06 is a screened hybrid. A shift is a core electron's binding energy, as XPS sees it, less its element's mean in the perfect cell. An initial-state shift has no hole, and is that of the depth of r²SCAN's 1s level, for the metals too. A shift with the hole comes from the cost in total energy of taking an electron from one atom's O 1s, In 3d, Ga 2p or Zn 2p shell and out of the cell, while the valence electrons relax, without spin, and the atoms and the other core electrons are held. That cost less the 1s level's depth is set against its mean over eight O, or two atoms of that metal, drawn at random from the perfect cell, and the difference is added to the initial-state shift. A defect's cell is aligned with the perfect one on the levels of the half of the atoms that lie furthest from the defect. The atoms described are any hydroxyl's O, the nearest metal to any H on metal and, where electrons are trapped, the nearby metal or pair of metals whose spheres gain most s electrons in r²SCAN. Beside an H, those must also match the metals that hold the electrons in our DFT code. If that leaves no O or no metal, the most changed one is added, which is that within 4 Å whose 1s level the defect moves most, up or down. In, Ga and Zn count as bonded to O within 2.65, 2.35 and 2.5 Å, and to H within 2.45, 2.2 and 2.25, and H to O within 1.3.", "film's_making": "The film is modelled by 7 cubic, periodic and stoichiometric cells of 161 atoms, with no surface and no hydrogen of their own. A learned potential cooled each from a melt, at 10 K/ps from 1,900 to 700 K, at no pressure. 1 more of this film's cells was dropped for beginning to crystallise. r²SCAN relaxed the cells to zero pressure, though a cube keeps a shear stress of about 1 GPa, and aged them: it put a vacancy (neutral, and +2) or a proton at each O, or a hydride beside each metal atom, relaxed, undid that and relaxed again, and kept any form that was over 0.04 eV lower with no O–O or metal–metal bond. A wider search can still find lower ones. A sputtered or ALD film isn't made so, and its structure may differ.", "known_errors": "An initial-state shift can have the wrong sign beside a defect: in our first 450 or so defects, r²SCAN's hole added 0.4 to 1.0 eV at a hydroxyl, and took 0.3 to 1.0 eV from a metal with trapped electrons, 0.2 ± 0.1 from a hydride's metal and 0.1 ± 0.2 from an O beside a vacancy. Beside a charged defect that was alone, with no free carriers, the shifts would be roughly 0.2 eV higher for each positive charge and lower for each negative one, which can be 100% of them, and that isn't added. The few drawn atoms leave the zero of the shifts with a hole unsure by about 0.04 eV, or 8% of a shift of 0.5 eV. In five defects' cells, a cutoff of 600 eV or four k-points moved r²SCAN's shifts by at most 0.01 eV, or 2% of their mean size. Between gases, such shifts were within about 5% of those of PySCF with all electrons, though each metal had only two or three gases. No larger cell was tried, and no second code has repeated a film.", "lab_check": "Against hydroxyls' measured O 1s shifts in eight crystalline hydroxides and oxyhydroxides, r²SCAN's were 14% (0.16 eV) off on average, mostly too small, which passes our bar of 25%. LAK's and HSE06's were 12% off. In amorphous InGaZnO₄, ZnGa₂O₄ and ZnAl₂O₄, seven separations of O 1s from a metal's line, less the same in that metal's own oxide, were 92% (0.23 eV) off in r²SCAN, which misses that bar, though the sources themselves scatter by 0.1 to 0.3 eV. The shifts of metal–metal bonds in GaSe and InSe had the right sign and were 33% too small, but are too few for a test. No shift at a vacancy or a hydride was checked.", "series": "XPS shifts: oxygen vacancies in amorphous In–Ga–Zn oxide (In:Ga:Zn = 2:1:2)", "cell": {"name": "cell 4, site 117", "atoms_with_no_defect": "In28 Ga14 Zn28 O91", "side_Å": 12.72, "film's_density_g/cm³": 6.03}, "charge": "+2", "metals_about_the_vacant_site_in_the_perfect_film": "In2Zn2", "atoms_within_4_Å_of_the_defect_or_described_below,_by_their_numbers_in_this_cell,_xyz_in_Å": "the vacant site: 0.00 0.00 0.00; O 153: 2.08 -0.99 0.77; In 26: 1.59 -1.38 -1.22; Zn 49: 1.23 -0.17 2.42; In 18: -0.50 1.07 -2.53; O 144: 0.39 -0.76 -2.73; O 149: -2.30 -2.06 0.64; Zn 47: -2.21 -0.80 2.11; O 111: -0.42 -0.66 3.08; O 87: -2.38 -0.07 -2.12; O 155: 2.89 0.50 -1.41; O 115: 1.04 2.46 -2.24; O 90: -0.78 3.45 0.27; O 109: 0.48 -3.30 -1.25; In 4: 3.43 0.91 0.57; O 79: 2.38 1.35 2.43; O 154: -2.75 1.01 2.20; Zn 61: -1.47 -3.50 -0.31", "about_this_form": ["The film doesn't go back once this defect is undone, so its changes include a lasting rearrangement."], "atoms": [{"line": "O 1s of atom 153", "is": "the most changed O within 4 Å", "neighbours_(and_how_many_O_each_metal_has)": "Zn at 2.03 Å (4 O), In at 2.09 Å (5 O), In at 2.12 Å (5 O), In at 2.34 Å (6 O)", "from_the_defect_Å": 2.43, "in_the_perfect_film": "In at 2.07 Å (5 O), Zn at 2.08 Å (4 O), In at 2.11 Å (6 O), In at 2.18 Å (6 O)", "moved_from_there_Å": 0.44, "initial-state_shift_in_r²SCAN_eV": 0.6, "of_which_the_change_from_the_perfect_film_eV": 0.51, "shift_with_the_hole_eV": {"r²SCAN": 0.54, "LAK": 0.56, "HSE06": 0.59}}, {"line": "In 3d of atom 4", "is": "the most changed metal within 4 Å", "neighbours": "O at 2.09, 2.17, 2.18, 2.21, 2.34 and 2.54 Å; nearest metal Zn at 3.07 Å", "from_the_defect_Å": 3.59, "in_the_perfect_film": "O at 2.09, 2.11, 2.18, 2.18, 2.28 and 2.52 Å; nearest metal Zn at 3.02 Å", "moved_from_there_Å": 0.83, "initial-state_shift_in_r²SCAN_eV": 0.41, "of_which_the_change_from_the_perfect_film_eV": 0.42, "shift_with_the_hole_eV": {"r²SCAN": 0.34, "LAK": 0.38, "HSE06": 0.32}}], "other_atoms_within_4_Å": {"columns": "the atom (and its neighbours), its distance from the defect in Å, its initial-state shift in r²SCAN, and the change in that from the perfect film, in eV", "rows": ["In 26 (5 O, was 6 O) 2.44 0.14 0.31", "Zn 49 (4 O) 2.72 0.41 0.36", "In 18 (5 O) 2.79 -0.13 -0.40", "O 144 (In3, was In3Ga) 2.86 -0.20 -0.27", "O 149 (Zn3) 3.16 -0.22 -0.33", "Zn 47 (4 O) 3.16 -0.21 -0.07", "O 111 (In2Zn2) 3.17 0.33 0.27", "O 87 (InGa2) 3.19 -0.02 -0.03", "O 155 (In3Zn) 3.25 -0.18 0.24", "O 115 (In2Zn) 3.48 -0.45 0.10", "O 90 (InZn2) 3.55 -0.21 -0.10", "O 109 (In2GaZn) 3.56 0.34 -0.02", "O 79 (InZn3) 3.65 0.11 0.29", "O 154 (InGaZn) 3.66 -0.21 -0.02", "Zn 61 (5 O) 3.81 0.14 -0.11"]}, "initial-state_shifts_in_r²SCAN_of_the_cell's_90_O": {"mean_change_from_the_perfect_film_of_the_11_within_4_Å_eV": 0.06, "greatest_eV": {"here": 0.99, "at_the_same_sites_in_the_perfect_film": 0.84}, "number_over_+0.8_eV": {"here": 3, "at_the_same_sites_in_the_perfect_film": 3}}, "rough_addition_to_the_shifts_beside_the_defect_if_it_were_alone,_with_no_background_or_free_carriers,_as_a_point_charge_in_the_film's_calculated_static_permittivity_eV": 0.4, "mean_seconds_for_one_hole_on_16_vCPUs,_with_the_last_two_starting_from_r²SCAN's_orbitals": {"the start in PBEsol": 244, "r²SCAN": 418, "LAK": 508, "HSE06": 2360}, "run_times": ["r²SCAN ground state, with core levels and field gradients, in VASP, 2 runs (160 to 161 atoms): 501 to 863 s each on 16 vCPUs (Intel Xeon).", "single points with a core hole in r²SCAN, then LAK, then HSE06, in VASP, 2 runs (160 atoms): 3,026 to 4,040 s each on 16 vCPUs (AMD EPYC, Intel Xeon).", "LAK ground state, with core levels and field gradients, in VASP (160 atoms): 796 s on 16 vCPUs (AMD EPYC).", "HSE06 ground state, with core levels and field gradients, in VASP (160 atoms): 3,502 s on 16 vCPUs (AMD EPYC)."]}